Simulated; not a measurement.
{"formula": "CuIn", "space_group": "C2/m", "property": "optical response and colour of a metal", "method": {"name": "r²SCAN", "program": "dft", "known_error": "In our tests on 21 metals, its reflectance near 633 nm missed the measured one by 4 percentage points in the median, but by 19 to 28 in copper, TiN and AuAl₂, and in an earlier test by 38 in VN."}, "notes": ["The spectrum is that of independent particles, without local fields or spin–orbit coupling. The free electrons' damping isn't calculated, but taken as 0.1 eV. The transitions between bands are smeared by 0.1 eV, and their lifetimes, which would smooth peaks and dips, are left out.", "A reflectance is a flat surface's at normal incidence, and the colour is that of its mirror reflection in daylight. They and ε are means over polarisations. The film is free-standing and has that mean ε, and the sunlight is AM1.5G. The sphere is far smaller than the wavelength, and a value for a range is a mean over photon energy.", "r²SCAN puts the filled d bands of Cu too high, so any transitions from them begin too low, in a true metal by some tenths of an eV.", "The lowest plasmon is taken as the first energy at which ε₁ rises through zero with an ε₂ under 2, or under 5 if that zero is sharp. The strongest peak of energy loss can lie far higher. Over 8 eV ε₁ often grazes zero, so the plasmon can be many eV wide, and another zero could have counted. Its energy hasn't been tested against measurement."], "structure": {"cell": {"a": 12.679, "b": 4.436, "c": 7.406, "beta": 124.04}, "sites": [["Cu", "2a", 0, 0, 0], ["Cu", "4i", 0.116, 0, 0.7887], ["Cu", "4i", 0.2537, 0, 0.2231], ["In", "2d", 0, 0.5, 0.5], ["In", "4i", 0.1527, 0, 0.4553], ["In", "4i", 0.3767, 0, 0.9932]], "relaxed_in": "r²SCAN", "starting_structure": "a calculated one from the Open Quantum Materials Database"}, "values": {"unscreened_plasma_energy_of_free_electrons_eV": 6.67, "least_unscreened_plasma_energy_over_polarisations_eV": 6.08, "polarisation_of_plasmon_and_onset": "in the direction in which the crystal conducts best", "lowest_plasmon_eV": 12.48, "interband_onset_eV": null, "reflectance_percent": {"450 nm": 74, "550 nm": 75, "633 nm": 72, "650 nm": 71}, "permittivity_at_633_nm": {"ε1": -17, "ε2": 35}, "interband_ε2": {"0.5 eV": 78, "0.75 eV": 54, "1 eV": 34, "1.25 eV": 32, "1.5 eV": 36, "2 eV": 33, "3 eV": 10, "5 eV": 4.8}, "plasmonic_quality_−ε1/ε2_at_633_nm": 0.5, "colour_CIELAB": {"L*": 89, "a*": -2, "b*": 1, "C*": 2}, "sunlight_absorbed_by_an_opaque_piece_percent": 26, "daylight_through_a_10_nm_film_percent": 13, "width_of_hyperbolic_range_eV": 0.0, "absorption_of_a_small_sphere_in_water_um2_per_um3": {"400 to 700 nm": 10, "700 to 1350 nm": 3.5}, "mean_interband_ε2_from_800_to_2500_nm": 44}, "ground_state": {"method": "r²SCAN", "program": "dft", "energy_above_hull_meV_per_atom": 27, "magnetic_order": "none"}, "notes_on_the_results": {"notes": ["The free electrons' plasma energy is 6.67 eV (7.1 along b, 6.8 at 9° from c and 6.1 nearly perpendicular to the bc plane). The plasmon is given for light polarised in the direction in which the crystal conducts best. With the transitions between bands, the lowest plasmon lies at 12.48 eV, where that polarisation's ε₁ rises through zero and ε₂, with the free electrons' part, is 0.57.", "For light polarised in the direction in which the crystal conducts best, the ε₂ of the transitions between bands is already over 1 at 0.3 eV, the lowest energy that is looked at, so no onset is given. A clear window, in which it stays under 1 just above the plasmon, is looked for only where the plasmon lies under 5 eV.", "At 633 nm, depending on the polarisation, the reflectance runs from 69 to 74%, a contrast of 5 points.", "The absorption of a small sphere of it in water has no strong, clear peak between 0.5 and 5 eV, but rises to 103 μm² per μm³ by 5 eV. The sphere's plasmon needs ε₁ near −3.5 and a small ε₂.", "The remaining notes are on the crystal's structure and ground state.", "The crystal lies 27 meV per atom above another structure of this formula, one from Alexandria in space group P6/mmm."]}, "run_times": {"this_property": ["r²SCAN single point with independent-particle optics (10 atoms, 320 k-points, 80-point k-mesh for the optics, 134 bands, k·p interpolation between the k-points): 3.4 min on 4 vCPUs (Intel Xeon)."]}}